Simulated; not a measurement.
{"formula": "Ca3AsN", "space_group": "Pnma", "property": "point defect", "of": {"defect": "C on N's site"}, "method": {"name": "HSE06 supercell at one k-point, with the atoms held where r²SCAN left them after a search in PBEsol, and corrected for its size", "program": "VASP 6.6.1, with our DFT code for the band gap and the permittivities, and pydefect 0.10.1 for the correction"}, "notes": ["Charges from +3 to −1 were calculated, in a supercell of 60 atoms whose images lie 9.5 Å apart. There, at one mean-value k-point, away from Γ, VASP relaxed 17 defect structures with PBEsol, and then, with r²SCAN, the best at each charge that the defect held. A relaxation stops, often at its first step in the second functional, once it is predicted to gain under 4 meV more in the first or 8 meV in the second, and that gain is counted. One that runs out of steps may have up to 50 meV left. The size correction (after Kumagai and Oba) uses a static permittivity of 23 to 26 by axis.", "Each charge's spin was chosen at a k-point that splits degenerate levels, and in PBEsol unless another came close there, so a higher one may be the true one. Only the nearest neighbours are listed, so longer bonds may be left out.", "The remaining notes are on the crystal's structure and ground state.", "The gap in r²SCAN is typically 20 to 30% too narrow, by our tests."], "caution": "Some of these results are doubtful; see the notes after them.", "values": {"host_band_gap_eV": 1.7, "stable_charges": [3, 1, 0, -1], "transition_levels": [{"charges": "+3/+1", "above_valence_band_eV": 0.21, "below_conduction_band_eV": 1.49}, {"charges": "+1/0", "above_valence_band_eV": 0.24, "below_conduction_band_eV": 1.47}, {"charges": "0/-1", "above_valence_band_eV": 0.9, "below_conduction_band_eV": 0.8}]}, "structure": {"cell": {"a": 6.699, "b": 9.502, "c": 6.701}, "sites": [["Ca", "4c", 0.0062, 0.25, 0.0396], ["Ca", "8d", 0.2186, 0.0204, 0.7186], ["As", "4c", 0.4834, 0.25, -0.0019], ["N", "4a", 0, 0, 0]], "relaxed_in": "r²SCAN", "starting_structure": "a measured one from the Crystallography Open Database"}, "ground_state": {"method": "r²SCAN", "program": "our DFT code", "energy_above_hull_meV_per_atom": 0, "magnetic_order": "none"}, "notes_on_the_results": {"notes": ["VASP then ran HSE06 on five of the defect's structures and on the perfect cell, with the atoms held. Those are the states that were stable in r²SCAN or might become so, and the hybrid hasn't tested any other charge. The valence-band top is the perfect cell's highest level, moved by r²SCAN's step from its k-point to the true top, and the gap of 1.7 eV is HSE06's by our DFT code.", "As the Fermi level rises through the gap, the defect's charge goes from +3 to +1, then 0, then −1. (+3/+1) lies 0.21 eV above the valence-band top and 1.49 eV below the conduction-band bottom. It takes more than one electron at once (negative U), and there the charge +2 lies 0.12 eV higher. (+1/0) lies 0.24 eV above the valence-band top and 1.47 eV below the conduction-band bottom. (0/−1) lies 0.90 eV above the valence-band top and 0.80 eV below the conduction-band bottom.", "Counting from the valence-band top, the study from r²SCAN's energies, in the same gap, has (+3/+1) at 0.04 eV; (+1/0) at 0.28 eV; (0/−1) at 0.91 eV.", "At a charge of −1, it has 6 Ca at 2.42 Å, where N had 6 Ca at 2.39 Å. At a charge of 0, with one unpaired electron and 68% of the atoms' spin on one C, it has 6 Ca at 2.43 to 2.48 Å, where N had 6 Ca at 2.39 Å. At a charge of +1, with two unpaired electrons and 65% of the atoms' spin on one C, it has 6 Ca at 2.48 to 2.51 Å, where N had 6 Ca at 2.39 Å. At a charge of +3, it has 1 N at 1.21 Å and 3 Ca at 2.29 to 2.57 Å, where N had 6 Ca at 2.39 Å (of which 3 Ca are now 2.66 to 3.38 Å away), and lies 0.6 Å off the site, and one N atom has moved 4.1 Å towards the defect's site.", "At a charge of +3, HSE06 leaves a force of 2.2 eV/Å, net of any in the perfect cell, on an atom, so that state might gain up to some tenths of an eV by relaxing.", "That near the valence-band top, and at so high a charge, (+3/+1) may not lie in the gap at all, given the error of the correction for the cell's size."], "on_the_method": {"known_error": "Only two deep acceptors' levels were checked, which were 0.06 and 0.13 eV deeper than measured."}}, "run_times": {"this_property": ["Our DFT code, r²SCAN single point (20 atoms, 24 k-points): 12 s on 4 vCPUs (Intel Xeon).", "Our DFT code, HSE06 single point (20 atoms, 32 k-points): 69 s on 32 vCPUs (Intel Xeon).", "Our DFT code, r²SCAN single point with band energies (20 atoms, 54 k-points, bands at 4 k-points): 23 s on 4 vCPUs (Intel Xeon).", "Our DFT code, r²SCAN DFPT Γ-point phonons, permittivity and Born charges with their ground state (20 atoms, 72 k-points, further k-points of its own for the field's response): 3.4 min on 16 vCPUs (AMD EPYC).", "pydefect, finite-size charge corrections, 23 runs: 2 to 3 s each on 4 vCPUs (AMD EPYC), summing to 57 s.", "Its runs, timed or not, include those on the perfect crystal, and the semilocal search for the defect's structures."]}}